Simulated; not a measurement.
{"formula": "CaY2O4", "space_group": "Pnma", "property": "effective masses", "method": {"name": "r²SCAN without spin–orbit coupling or phonons, as the bare bands' conductivity masses, averaged over each edge's carriers at 300 K", "program": "The DFT code and BoltzTraP2 26.3.1", "known_error": "We have no test on bands as narrow as its holes', whose masses depend strongly on the functional, and whose real carriers often hop as small polarons, while in our tests the electrons' masses of 12 semiconductors were 8% off HSE06's."}, "notes": ["A carrier's mass is the harmonic mean over directions.", "The distance to the next band is the least at one k-point, among the states within 0.1 eV of the edge.", "The remaining notes are on the crystal's structure and ground state.", "The gap in r²SCAN is typically 20 to 30% too narrow, by our tests."], "structure": {"cell": {"a": 9.773, "b": 3.37, "c": 11.717}, "sites": [["Ca", "4c", 0.2466, 0.25, 0.1467], ["Y", "4c", 0.0862, 0.25, 0.3885], ["Y", "4c", 0.0718, 0.25, 0.8862], ["O", "4c", 0.0739, 0.25, 0.5831], ["O", "4c", 0.281, 0.25, 0.8128], ["O", "4c", 0.3623, 0.25, 0.5166], ["O", "4c", 0.5055, 0.25, 0.2888]], "relaxed_in": "r²SCAN", "starting_structure": "a calculated one from the Materials Project"}, "values": {"electron_mass_mₑ": 0.96, "electron_masses_by_direction_mₑ": {"along b": 0.76, "along c": 0.92, "along a": 1.4}, "electron_density_of_states_mass_mₑ": 0.97, "effective_density_of_conduction_states_at_300_K_per_cm3": 2.4e+19, "conduction_bottom_at": "Γ", "distance_to_the_next_conduction_band_eV": 0.34, "hole_mass_mₑ": 3.5, "hole_masses_by_direction_mₑ": {"along a": 1.9, "along c": 5.3, "along b": 6.3}, "hole_density_of_states_mass_mₑ": 3.9, "effective_density_of_valence_states_at_300_K_per_cm3": 1.9e+20, "valence_top_at": "Γ", "distance_to_the_next_valence_band_eV": 0.0}, "ground_state": {"method": "r²SCAN", "program": "dft", "energy_above_hull_meV_per_atom": 60, "magnetic_order": "none"}, "run_times": {"this_property": ["r²SCAN single point with band energies, 6 runs (28 atoms, 24 k-points): from 11 s (bands at 28 k-points) to 76 s (bands at 320 k-points) on 16 vCPUs (AMD EPYC), summing to 3.8 min.", "BoltzTraP2, band interpolation and Boltzmann transport (28 atoms, 10 bands, 347 irreducible k-points): 17 s on 4 vCPUs (AMD EPYC).", "Together these used 61 vCPU-minutes."]}}